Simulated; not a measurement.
{"formula": "In2(CN2)3", "space_group": "R-3c", "property": "relaxed structure and formation energy", "method": {"name": "r²SCAN", "program": "dft", "known_error": "On compounds other than oxides and halides in our tests, it missed measured formation enthalpies by 0.06 eV per atom and volumes by 1.6% on average. Its competing phases and elements may have used any of our builds. Put on one zero, their energies agreed within 0.13 meV per atom in nine of ten, but about one magnetic run in fifty ended in another state."}, "notes": ["A learned potential took the relaxation's first steps, and DFT finished it. No distortion of lower symmetry was looked for, except any that an order of spins or orbitals brings, so the crystal may be unstable against one.", "The hull is built from a list of measured and predicted phases of these elements, in the same method. Most of those were relaxed by a learned potential and then loosely by DFT, which in a few left the potential's cell as it was.", "Our list of phases has no other structure of this formula, so none was compared.", "The relaxed crystal is itself among the listed phases, one from the Materials Project.", "The gap in r²SCAN is typically 20 to 30% too narrow, by our tests."], "values": {"formation_energy_eV_per_atom": -0.044, "energy_above_hull_meV_per_atom": 0, "cohesive_energy_eV_per_atom": 5.17, "band_gap_eV": 2.63, "gap_is_direct": true, "least_direct_gap_eV": 2.63, "density_g_per_cm3": 3.75, "volume_Å3_per_atom": 14.09, "magnetic_order": "none", "dimensions_of_bonding": 3, "is_polar": false, "nearest_neighbours_Å": {"C–N": 1.22, "In–N": 2.21}, "neighbours": {"In": "6 N (3 at 2.21 and 3 at 2.27 Å) [InN₆ octahedron, angles 76 to 101°]", "C": "2 N at 1.22 Å (177° apart)", "N": "1 C at 1.22 Å and 2 In at 2.21 and 2.27 Å"}, "shortest_distances_of_other_pairs_Å": {"In–In": 3.52}, "lowest_mixture_of_other_formulas": [{"formula": "N2", "space_group": "Pa-3", "share_of_atoms": 0.364, "formation_energy_eV_per_atom": -0.016, "structure_is_from": "the Materials Project"}, {"formula": "InN", "space_group": "P6_3mc", "share_of_atoms": 0.364, "formation_energy_eV_per_atom": -0.1, "structure_is_from": "the Materials Project"}, {"formula": "C", "share_of_atoms": 0.273}], "energy_above_that_mixture_meV_per_atom": -2}, "structure": {"cell": {"a": 6.094, "c": 28.914}, "sites": [["In", "12c", 0, 0, 0.1638], ["C", "18e", 0.303, 0, 0.25], ["N", "36f", 0.0047, 0.3987, 0.9574]], "relaxed_in": "r²SCAN", "before_relaxation": {"source": "a calculated one from the Alexandria database", "space_group": "R-3c", "cell": {"a": 6.189, "c": 29.109}, "sites": [["In", "12c", 0, 0, 0.1634], ["C", "18e", 0.3009, 0, 0.25], ["N", "36f", 0.0056, 0.4022, 0.9573]]}}, "notes_on_the_results": {"notes": ["Through its 6 N, In shares edges with 3 In. That count leaves out C.", "The formation energy is relative to tetragonal In, graphite and N₂ molecules.", "No moments survive from a start with parallel spins.", "The band gap is direct, at Γ. The valence bands are as high at a point near k = (0.06, 0.06, 0), to within 0.01 eV. Here k is in the reciprocal axes of the conventional cell."]}, "run_times": {"relaxation_and_ground_state": ["The learned potential PET-MAD, first guess at the structure, which DFT may not use (22 atoms): 14 s on 4 vCPUs (AMD EPYC).", "r²SCAN single point (22 atoms, 32 k-points, spin-polarised): 8 s on 4 vCPUs (AMD EPYC).", "r²SCAN single point (22 atoms, 196 k-points): 6 s on 16 vCPUs (AMD EPYC).", "r²SCAN relaxation (22 atoms, 32 k-points, 6 steps): 9 s on 4 vCPUs (AMD EPYC).", "r²SCAN single point with band energies (22 atoms, 32 k-points, bands at 39 k-points): 7 s on 16 vCPUs (AMD EPYC).", "r²SCAN single point with band energies, 2 runs (22 atoms, 32 k-points): 9 s (bands at 8 k-points) and 10 s (bands at 11 k-points) on 4 vCPUs (AMD EPYC).", "Together these used 6.8 vCPU-minutes."]}}